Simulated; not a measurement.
{"formula": "MgV6O14(OH)2·2H2O", "space_group": "P1", "property": "magnetic ground state among collinear orders", "method": {"name": "r²SCAN+U (U = 1 eV on V)", "program": "dft", "known_error": "On oxides and halides with a U in our tests, it told rightly whether a magnet has a net moment or is an antiferromagnet in 158 of 184, missed measured ordered moments by 0.3 μB on average, and gave an order to 10 of 11 that really have none. Its competing phases and elements may have used any of our builds. Put on one zero, their energies agreed within 0.13 meV per atom in nine of ten, but about one magnetic run in fifty ended in another state."}, "notes": ["The moments are spins alone, and a site's is that within a sphere whose radius is about 0.4 of its atom's shortest bond.", "A label such as V1 counts that element's sites, in the structure's order.", "A U can give moments to a compound with one d electron that really has none, as it does the metal SrVO₃, and VO₂, whose ions really pair."], "caution": "Some of these results are doubtful; see the notes after them.", "values": {"magnetic_order": "ferrimagnetic", "kind_of_order_is_decided_in_this_method": true, "net_moment_μB_per_formula_unit": 0.0, "site_moments_μB": {"V1": 0.64, "V2": -0.64, "V3": 0.07, "V4": 0.04, "V5": -0.06, "V6": -0.05, "O2": 0.09, "O3": -0.04, "O5": 0.03, "O6": -0.1}, "list_of_orders": [{"order": "spins opposed in none of the V1–V2 pairs at 4.54 Å, all at 4.84 Å, all of the V1–V1 pairs at 5.21 Å and all of the V1–V2 pairs at 7.39 Å", "energy_meV_per_magnetic_atom": -1.1}, {"order": "spins opposed in none of the V1–V2 pairs at 4.54 Å, all at 4.84 Å, all of the V1–V1 pairs at 5.21 Å and none of the V1–V2 pairs at 7.39 Å", "energy_meV_per_magnetic_atom": -1.1}, {"order": "spins opposed in none of the V1–V2 pairs at 4.54 Å, none at 4.84 Å, all of the V1–V1 pairs at 5.21 Å and all of the V1–V2 pairs at 7.39 Å", "energy_meV_per_magnetic_atom": -0.8}, {"order": "the ground state's order (spins opposed in all of the V1–V2 pairs at 4.54 Å, all at 4.84 Å, none of the V1–V1 pairs at 5.21 Å and all of the V1–V2 pairs at 7.39 Å)", "energy_meV_per_magnetic_atom": -0.8}, {"order": "parallel spins", "energy_meV_per_magnetic_atom": 0}]}, "structure": {"cell": {"a": 5.208, "b": 8.298, "c": 9.029, "alpha": 99.29, "beta": 92.4, "gamma": 113.97}, "sites": [["Mg", "1a", -0.1889, -0.0328, -0.0623], ["V", "1a", 0.0132, 0.2975, 0.6676], ["V", "1a", 0.2732, 0.4029, 0.1721], ["V", "1a", 0.4186, 0.1816, 0.4464], ["V", "1a", 0.4463, 0.1977, 0.8431], ["V", "1a", 0.8701, 0.5286, 0.3986], ["V", "1a", 0.8711, 0.552, 0.9996], ["O", "1a", 0.0877, 0.1405, 0.7966], ["O", "1a", 0.0123, 0.2103, 0.1057], ["O", "1a", 0.0992, 0.1603, 0.5008], ["O", "1a", 0.1939, 0.5671, 0.0646], ["O", "1a", 0.176, 0.5295, 0.3404], ["O", "1a", 0.3106, 0.4696, 0.7135], ["O", "1a", 0.4699, 0.0388, 0.9161], ["O", "1a", 0.3736, 0.0024, 0.3301], ["O", "1a", 0.4948, 0.3509, 0.3199], ["O", "1a", 0.5054, 0.3742, 1.0097], ["O", "1a", 0.5251, 0.1028, 0.637], ["O", "1a", 0.6229, 0.8169, 0.7187], ["O", "1a", 0.6402, 0.8813, 0.1268], ["O", "1a", 0.7773, 0.6194, 0.2131], ["O", "1a", 0.796, 0.358, 0.5221], ["O", "1a", 0.8039, 0.3791, 0.8248], ["O", "1a", 0.9321, 0.7108, 0.5168], ["O", "1a", 0.9106, 0.7382, 0.9479], ["H", "1a", 0.4704, 0.7667, 0.1039], ["H", "1a", 0.4743, 0.9742, 0.6269], ["H", "1a", 0.5833, 0.9578, 0.1995], ["H", "1a", 0.4884, 0.6924, 0.7178], ["H", "1a", 0.7549, 0.8003, 0.6498], ["H", "1a", 0.8286, 0.7482, 0.2349]], "relaxed_in": "r²SCAN+U (U = 1 eV on V)", "starting_structure": "a calculated one from the Alexandria database"}, "ground_state": {"method": "r²SCAN+U", "program": "dft", "energy_above_hull_meV_per_atom": 27}, "notes_on_the_results": {"notes": ["By their coarse meshes of k-points, the list's energies can be several meV off.", "The crystal's relaxation moved far from the starting structure.", "Its opposed V moments are equal, as in an antiferromagnet, and it counts as ferrimagnetic only because no symmetry relates their sites. Spins are opposed in all of the V1–V2 pairs at 4.54 Å and in all at 4.84 Å.", "No state is clearly lower than this one, of those found from 22 collinear starts. The list's distances and energies, per magnetic atom, are from rougher runs with fewer k-points, on the structure relaxed from parallel spins. With the full k-points, and relaxed only where that promised a gain, this state lies 0.8 meV per magnetic atom below parallel spins. Relaxing this order promised next to no gain, so its structure is the one to which the parallel start relaxed. The list leaves out further states, from −0.8 up. The atoms that count as magnetic here are 1/3 of the V.", "The electrons with a U may settle in several states, and this is the lowest that a search found in this cell."]}}